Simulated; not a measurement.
{"formula": "MoRu7", "space_group": "P-6m2", "property": "core-level shift in X-ray photoemission", "of": {"line": "Mo 3d", "reference": "molybdenum, in space group 229"}, "method": {"name": "r²SCAN without spin–orbit coupling, with a core electron lifted to the Fermi level on one atom in a supercell of 48 atoms, and the valence electrons relaxed (ΔSCF). Our own script subtracts the reference crystal's result", "program": "VASP 6.6.1", "known_error": "In our tests on 43 lines of metals it missed the measured shifts by 0.3 eV on average, and Pd's and Pt's in intermetallics were about 0.6 too high."}, "notes": ["A positive shift is a higher binding energy than the reference's. The initial-state part is from the level's depth in the ground state, and the screening part is positive where the hole is screened less well than in the reference. Satellites, vibrations and surfaces are left out.", "The level's depth is from the crystal's own cell, and the screening part from two runs of the supercell with the same settings, with the hole and without. There the hole's atom is a species of its own, and the others may have softer PAW files.", "The reference was calculated at its measured structure."], "values": {"binding_energy_from_the_fermi_level_eV": 227.68, "binding_energy_shift_eV": -0.22, "initial_state_part_eV": -0.14, "screening_part_eV": -0.08, "counted_from": "the Fermi level", "reference_counted_from": "the Fermi level"}, "structure": {"cell": {"a": 5.436, "c": 4.293}, "sites": [["Mo", "1a", 0, 0, 0], ["Ru", "1d", "1/3", "2/3", 0.5], ["Ru", "3j", 0.497, 0.503, 0], ["Ru", "3k", 0.8311, 0.1689, 0.5]], "relaxed_in": "r²SCAN", "starting_structure": "an ordered model of a disordered alloy, made by putting other elements into a structure from the Materials Project or the Crystallography Open Database and relaxing it with the learned potential PET-OMat"}, "ground_state": {"method": "r²SCAN", "program": "our DFT code", "energy_above_hull_meV_per_atom": 0, "magnetic_order": "none"}, "repeats": [{"of": "a core-hole calculation", "report": ["Binding energies of Mo 3d5/2 by our DFT code in r²SCAN, with a hole in the same supercell and on the same scale: Mo 227.67 eV. Their zero is corrected by VASP's finer mesh of k-points, so this doesn't check where that lies. Less VASP's initial-state estimate, they leave a mean screening shift of −0.10 eV. Whether the crystal is treated as a metal is taken from VASP.", "The second screening shift is our DFT code's whole shift less VASP's initial-state estimate, so it includes any difference between the codes' ground-state levels."], "run_times": {"this_calculation": ["Our DFT code, r²SCAN ΔSCF core-level binding energy from a ground state and a core-hole run, 2 runs (4×4×4 k-mesh): 15 s (27 atoms) and 3.2 min (48 atoms) on 16 vCPUs (AMD EPYC)."]}}], "run_times": {"this_property": ["Its runs, timed or not, include those on its reference."]}}